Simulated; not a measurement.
{"formula": "MgTiO3", "space_group": "P-1", "property": "refractive index and optical absorption", "method": {"name": "r²SCAN by independent particles, moved to HSE06's gap, without excitons, local fields, phonons or spin–orbit coupling", "program": "dft", "known_error": "In our tests on 54 crystals with direct gaps over 1.2 eV, it missed the refractive index measured below the gap by 3% on average, while Abbe numbers were about a quarter too high, and absorption near the edge was often only half the measured."}, "notes": ["The onsets share the error of HSE06's gap. In our tests on 35 oxides of early transition metals to which it gave over 4 eV, HSE06's gap was always wider than the measured one, mostly an edge of absorption, by 1.0 eV on average.", "The remaining notes are on the crystal's structure and ground state.", "In a wide-gap oxide of Ti, V, Nb, Ta, Mo or W, the gap in r²SCAN is typically 0 to 15% below the measured edge of absorption, by our tests."], "caution": "The crystal's structure or ground state is in some doubt; see the notes after the results.", "values": {"refractive_index_at_long_wavelengths": 1.79, "electronic_permittivity": 3.2, "refractive_index_at_589_nm": 1.82, "refractive_index_at_589_nm_by_polarisation": {"at 35° from c": 1.73, "at 46° from b": 1.82, "at 45° from b": 1.92}, "birefringence_at_long_wavelengths": 0.172, "birefringence_at_589_nm": 0.187, "abbe_number": 33, "onset_of_direct_absorption_at_1_per_μm_eV": 5.36, "onset_above_band_gap_eV": 0.11, "onset_of_direct_absorption_at_10_per_μm_eV": 5.53, "direct_absorption_at_589_nm_per_μm": 0, "efficiency_of_an_ideal_solar_cell_0.5_μm_thick_by_direct_absorption_percent": 0.0}, "measured": ["Measured on MgTiO3 (geikielite (hexagonal), R-3): refractive index 2.19 (mean index)."], "structure": {"cell": {"a": 5.421, "b": 5.466, "c": 5.714, "alpha": 64.89, "beta": 70.92, "gamma": 71.89}, "sites": [["Mg", "2i", 0.0772, 0.451, 0.2457], ["Ti", "2i", 0.4127, 0.7496, 0.5756], ["O", "2i", 0.1643, 0.6852, 0.8716], ["O", "2i", 0.267, 0.5415, 0.4539], ["O", "2i", 0.3466, 0.1049, 0.3417]], "relaxed_in": "r²SCAN", "starting_structure": "a calculated one from the Alexandria database"}, "ground_state": {"method": "r²SCAN", "program": "dft", "energy_above_hull_meV_per_atom": 134, "magnetic_order": "none"}, "notes_on_the_results": {"notes": ["Every transition is moved up by 1.29 eV, which makes the least direct gap 5.32 eV, as in HSE06. The band gap in HSE06 is 5.25 eV, and without phonons nothing is absorbed between the two.", "The transition across r²SCAN's least direct gap, at Γ, is weak: its Kane energy 2|p|²/m is 0.12 eV, as a mean over polarisations. The first transition at that point whose mean Kane energy is 1 eV or more lies 1.81 eV higher.", "Some polarisation reaches 1 per μm at 5.32 eV, and at 5.57 eV all of them do, a spread of 0.25 eV. The first polarisation lies at 41° from b and the last at 10° from c, 77° apart.", "Up to 12 eV, the mean ε₂, smoothed by 0.1 eV, has peaks of 2.6 at 6.5 eV and 5.2 at 9.0 eV.", "The remaining notes are on the crystal's structure and ground state.", "The crystal lies 134 meV per atom above another structure of this formula, a measured one (COD 9003758) in space group R-3."]}, "run_times": {"this_property": ["HSE06 single point with band energies (10 atoms, 36 k-points, bands at 9 k-points): 11 s on 16 vCPUs (AMD EPYC).", "r²SCAN single point with independent-particle optics, 2 runs (10 atoms, 5×5×5 k-mesh): 22 s (1 k-point for the optics, 28 empty bands) and 3.9 min (41 empty bands, k·p interpolation between the k-points) on 4 vCPUs (AMD EPYC).", "Together these used 20 vCPU-minutes."]}}